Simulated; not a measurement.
{"formula": "LaUTiO6", "space_group": "P-31c", "property": "refractive index and optical absorption", "method": {"name": "r²SCAN+U by independent particles, moved to HSE06's gap, without excitons, local fields, phonons or spin–orbit coupling", "program": "dft", "known_error": "We have no test on magnets, and in our tests on 54 other crystals with direct gaps over 1.2 eV, it missed the refractive index measured below the gap by 3% on average."}, "notes": ["Spin–orbit coupling, which is left out, splits a partly filled f shell, and may change the gap and this spectrum markedly.", "The onsets share the error of HSE06's gap. We have no test on such magnets, and in our tests on four magnetic dioxides of actinides HSE06 missed the measured gap by 0.3 eV on average.", "Coordinates of k are in the reciprocal axes of the conventional cell.", "The remaining notes are on the crystal's structure and ground state.", "The ground state's moments on uranium are the spins alone, without the orbital moments that spin–orbit coupling brings. The real moments on uranium, and their order, may be quite different, or they may vanish.", "In our tests on UO₂, CeO₂ and CeF₃, the gap in r²SCAN+U was about 1 to 3 eV too narrow (against the measured gaps in Chen and Kaltsoyannis, J. Phys. Chem. C 126, 11426, 2022; Lukens et al., Chemical Science, 2023; and Itoh et al., Journal of Luminescence, 2009).", "With spin–orbit coupling a gap in r²SCAN+U is usually too narrow, so it needn't be nearer the real one than the gap without.", "r²SCAN+U can choose the wrong magnetic order, or give one to a crystal that really has none."], "caution": "The crystal's structure or ground state is in some doubt; see the notes after the results.", "structure": {"cell": {"a": 5.494, "c": 10.098}, "sites": [["La", "2b", 0, 0, 0], ["U", "2c", "1/3", "2/3", 0.25], ["Ti", "2d", "2/3", "1/3", 0.25], ["O", "12i", 0.023, 0.3753, 0.6427]], "relaxed_in": "r²SCAN+U (U = 1 eV on uranium and 1.4 eV on Ti)", "starting_structure": "a calculated one from the Alexandria database"}, "values": {"refractive_index_at_long_wavelengths": 2.08, "electronic_permittivity": 4.33, "refractive_index_at_589_nm": 2.14, "refractive_index_at_589_nm_by_polarisation": {"across c": 2.19, "along c": 2.02}, "birefringence_at_long_wavelengths": 0.15, "birefringence_at_589_nm": 0.167, "abbe_number": 27, "onset_of_direct_absorption_at_1_per_μm_eV": 4.83, "onset_above_band_gap_eV": 1.49, "onset_of_direct_absorption_at_10_per_μm_eV": 4.98, "direct_absorption_at_589_nm_per_μm": 0, "efficiency_of_an_ideal_solar_cell_0.5_μm_thick_by_direct_absorption_percent": 0.8}, "ground_state": {"method": "r²SCAN+U", "program": "dft", "energy_above_hull_meV_per_atom": 59, "magnetic_order": "ferromagnetic", "kind_of_order_is_decided_in_this_method": false}, "notes_on_the_results": {"notes": ["Every transition is moved up by 1.20 eV, which makes the least direct gap 3.34 eV, as in HSE06. That is also its band gap.", "The transition across r²SCAN+U's least direct gap, at a point near k = (0.29, 0, 0), is forbidden or nearly so: its Kane energy 2|p|²/m is under 0.01 eV. The first transition at that point whose mean Kane energy is 1 eV or more lies 2.24 eV higher.", "Direct absorption that is under 1 per μm, but can still matter in a thick piece, begins at the least direct gap of 3.34 eV.", "Some polarisation reaches 1 per μm at 3.40 eV, and each has done so by 4.05 eV. But they don't all reach it at once until 4.83 eV. By axis, it is first reached at 3.40 eV across c and 4.05 eV along c.", "Up to 10 eV, the mean ε₂, smoothed by 0.1 eV, has peaks of 5.7 at 6.2 eV and 5.6 at 9.1 eV.", "In a magnet one shift for all transitions is crude, and those within an ion's own shell, which colour many such crystals, are missing. With uranium, spin–orbit coupling could lower the edge by anything from almost nothing to about 1.2 eV, and no value from this spectrum is corrected for that. If p, d or f levels of uranium form a band edge, spin–orbit coupling mixes them, which can brighten a weak or forbidden transition, though not one that parity forbids, and can shrink the spread between polarisations. r²SCAN+U misplaces the f levels of La and uranium, so the transitions from or to them are unreliable.", "The remaining notes are on the crystal's structure and ground state.", "The magnetic order is undecided, since the lowest states are too close to rank with confidence."]}, "run_times": {"this_property": ["HSE06 single point with band energies, 2 runs (18 atoms, 32 k-points, bands at 2 k-points, spin-polarised): 2.3 to 3.5 min each on 16 vCPUs (Intel Xeon).", "PBEsol+U single point, 2 runs (18 atoms, 12 k-points, spin-polarised): 16 to 19 s each on 4 vCPUs (Intel Xeon).", "PBEsol+U search for the lowest filling of the orbitals (18 atoms, 12 k-points, spin-polarised, light settings): 45 s on 4 vCPUs (Intel Xeon).", "r²SCAN+U single point with independent-particle optics, 2 runs (18 atoms, 196 k-points, spin-polarised): 43 s (1 k-point for the optics, 85 empty bands) and 20 min (114 empty bands, k·p interpolation between the k-points) on 16 vCPUs (Intel Xeon).", "Together these used 7.1 vCPU-hours."]}}